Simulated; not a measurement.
{"film": "amorphous In–Zn oxide (In:Zn = 2:1)", "defect": "two H in an oxygen vacancy", "method": "Plane-wave PAW DFT in VASP 6.6.1, with the potentials In_d, Ga_d_GW, Zn, O and H, at 450 eV, in a periodic amorphous cell of about 72 metal atoms, made self-consistent at the one k-point (¼, ¼, ¼). Each run begins with a rough one in PBEsol, which in a charged cell gives a BRMIX warning, as it starts from neutral atoms. Every run is a single point at a structure that r²SCAN relaxed in our DFT code, in a cell that a learned potential had quenched. A defect's structure is a minimum from a search about one site. It needn't be the lowest there, nor its charge the stable one. The cell has one defect for about 100 O, and a uniform background cancels any charge. Its O are matched to the perfect film's by the least movement, which also names any vacant site, and a distance from the defect is from the nearest of that site and its H. r²SCAN and LAK are meta-GGAs, and HSE06 is a screened hybrid. A shift is a core electron's binding energy, as XPS sees it, less its element's mean in the perfect cell. An initial-state shift has no hole, and is that of the depth of r²SCAN's 1s level, for the metals too. A shift with the hole comes from the cost in total energy of taking an electron from one atom's O 1s, In 3d, Ga 2p or Zn 2p shell and out of the cell, while the valence electrons relax, without spin, and the atoms and the other core electrons are held. That cost less the 1s level's depth is set against its mean over eight O, or two atoms of that metal, drawn at random from the perfect cell, and the difference is added to the initial-state shift. A defect's cell is aligned with the perfect one on the levels of the half of the atoms that lie furthest from the defect. The atoms described are any hydroxyl's O, the nearest metal to any H on metal and, where electrons are trapped, the nearby metal or pair of metals whose spheres gain most s electrons in r²SCAN. Beside an H, those must also match the metals that hold the electrons in our DFT code. If that leaves no O or no metal, the most changed one is added, which is that within 4 Å whose 1s level the defect moves most, up or down. In, Ga and Zn count as bonded to O within 2.65, 2.35 and 2.5 Å, and to H within 2.45, 2.2 and 2.25, and H to O within 1.3.", "film's_making": "The film is modelled by 8 cubic, periodic and stoichiometric cells of 168 atoms, with no surface and no hydrogen of their own. A learned potential cooled each from a melt, at 30 K/ps from 1,900 to 700 K, at no pressure. Most compositions were cooled more slowly, but those like this one then tend to crystallise. r²SCAN relaxed the cells to zero pressure, though a cube keeps a shear stress of about 1 GPa, and aged them: it put a vacancy (neutral, and +2) or a proton at each O, or a hydride beside each metal atom, relaxed, undid that and relaxed again, and kept any form that was over 0.04 eV lower with no O–O or metal–metal bond. A wider search can still find lower ones. A sputtered or ALD film isn't made so, and its structure may differ.", "known_errors": "An initial-state shift can have the wrong sign beside a defect: in our first 450 or so defects, r²SCAN's hole added 0.4 to 1.0 eV at a hydroxyl, and took 0.3 to 1.0 eV from a metal with trapped electrons, 0.2 ± 0.1 from a hydride's metal and 0.1 ± 0.2 from an O beside a vacancy. Beside a charged defect that was alone, with no free carriers, the shifts would be roughly 0.2 eV higher for each positive charge and lower for each negative one, which can be 100% of them, and that isn't added. The few drawn atoms leave the zero of the shifts with a hole unsure by about 0.04 eV, or 8% of a shift of 0.5 eV. In five defects' cells, a cutoff of 600 eV or four k-points moved r²SCAN's shifts by at most 0.01 eV, or 2% of their mean size. Between gases, such shifts were within about 5% of those of PySCF with all electrons, though each metal had only two or three gases. No larger cell was tried, and no second code has repeated a film.", "lab_check": "Against hydroxyls' measured O 1s shifts in eight crystalline hydroxides and oxyhydroxides, r²SCAN's were 14% (0.16 eV) off on average, mostly too small, which passes our bar of 25%. LAK's and HSE06's were 12% off. In amorphous InGaZnO₄, ZnGa₂O₄ and ZnAl₂O₄, seven separations of O 1s from a metal's line, less the same in that metal's own oxide, were 92% (0.23 eV) off in r²SCAN, which misses that bar, though the sources themselves scatter by 0.1 to 0.3 eV. The shifts of metal–metal bonds in GaSe and InSe had the right sign and were 33% too small, but are too few for a test. No shift at a vacancy or a hydride was checked.", "series": "XPS shifts: pairs of H in oxygen vacancies in amorphous In–Zn oxide (In:Zn = 2:1)", "cell": {"name": "cell 5, site 156", "atoms_with_no_defect": "In48 Zn24 O96", "side_Å": 12.98, "film's_density_g/cm³": 6.48}, "charge": "0", "hydrogen_is": "two H on metals", "metals_about_the_vacant_site_in_the_perfect_film": "In4", "atoms_within_4_Å_of_the_defect_or_described_below,_by_their_numbers_in_this_cell,_xyz_in_Å": "the vacant site: 0.23 -0.30 0.08; H 167: 0.00 0.00 0.00; H 168: -0.59 -0.96 -2.10; In 31: -1.18 1.21 -0.48; In 4: -2.16 -0.96 -3.00; In 41: 0.79 -2.30 -1.11; In 16: 2.00 0.14 1.40; O 147: 2.32 -1.36 0.01; O 103: -0.09 -3.25 -2.77; O 98: -0.29 -2.78 0.64; O 148: 0.29 0.26 2.69; O 117: -2.37 1.09 -2.22; In 2: -0.43 -1.69 2.36; O 161: 1.47 2.22 0.95; O 85: 1.17 0.21 -4.05; O 165: -2.77 -2.47 -0.79; O 133: -3.12 0.47 0.35; O 110: -0.08 2.76 -1.62; O 157: -1.62 2.58 1.01; O 107: -1.85 0.11 -4.89; Zn 50: 0.68 1.89 -3.28; O 135: -2.85 -2.67 -4.03; Zn 66: 0.00 -0.48 -5.47; Zn 71: -0.04 2.74 2.15; In 30: 1.48 -2.93 -4.12; O 136: 2.72 -2.19 -2.55; O 162: -2.47 -1.03 2.47; Zn 70: -1.71 -3.87 -0.04; Zn 49: -3.39 -1.43 0.71; O 127: -4.38 -0.96 -2.49; Zn 65: 1.23 3.63 -0.50; In 21: -2.79 1.20 2.42; O 149: 1.41 -2.79 2.86", "atoms": [{"line": "O 1s of atom 103", "is": "the most changed O within 4 Å", "neighbours_(and_how_many_O_each_metal_has)": "In at 2.10 Å (5 O), In at 2.11 Å (5 O), In at 2.14 Å (5 O)", "from_the_defect_Å": 2.44, "in_the_perfect_film": "In at 2.13 Å (6 O), In at 2.14 Å (5 O), In at 2.17 Å (6 O)", "moved_from_there_Å": 0.99, "initial-state_shift_in_r²SCAN_eV": -0.24, "of_which_the_change_from_the_perfect_film_eV": -0.41, "shift_with_the_hole_eV": {"r²SCAN": -0.27, "LAK": -0.26, "HSE06": -0.26}}, {"line": "In 3d of atom 31", "is": "the nearest metal to an H on metal", "neighbours": "O at 2.07, 2.11, 2.21 and 2.24 Å; H at 1.75 Å; nearest metal Zn at 3.25 Å", "from_the_defect_Å": 1.75, "in_the_perfect_film": "O at 2.07, 2.07, 2.11, 2.20 and 2.22 Å; nearest metal Zn at 3.23 Å", "moved_from_there_Å": 0.09, "initial-state_shift_in_r²SCAN_eV": 0.13, "of_which_the_change_from_the_perfect_film_eV": 0.14, "shift_with_the_hole_eV": {"r²SCAN": 0.06, "LAK": 0.04, "HSE06": 0.0}}, {"line": "In 3d of atom 4", "is": "the nearest metal to an H on metal", "neighbours": "O at 2.10, 2.19, 2.21 and 2.28 Å; H at 1.81 Å; nearest metal In at 3.02 Å", "from_the_defect_Å": 1.81, "in_the_perfect_film": "O at 2.10, 2.12, 2.17, 2.24, 2.35 and 2.50 Å; nearest metal In at 3.00 Å", "moved_from_there_Å": 0.23, "initial-state_shift_in_r²SCAN_eV": 0.38, "of_which_the_change_from_the_perfect_film_eV": 0.03, "shift_with_the_hole_eV": {"r²SCAN": 0.22, "LAK": 0.25, "HSE06": 0.18}}], "other_atoms_within_4_Å": {"columns": "the atom (and its neighbours), its distance from the defect in Å, its initial-state shift in r²SCAN, and the change in that from the perfect film, in eV", "rows": ["In 41 (5 O and 1 H, was 6 O) 2.16 0.34 0.23", "In 16 (5 O and 1 H, was 6 O) 2.26 0.26 0.23", "O 147 (In3, was In4) 2.35 -0.30 0.18", "O 98 (In2Zn2) 2.60 0.04 0.31", "O 148 (In3, was In3Zn) 2.67 0.23 0.23", "O 117 (In4) 2.71 0.23 -0.18", "In 2 (5 O, was 6 O) 2.75 0.02 0.00", "O 161 (In2Zn2) 2.83 0.01 0.22", "O 85 (InZn2) 2.88 -0.33 -0.03", "O 165 (InZn2, was In2Zn2) 2.96 -0.08 -0.31", "O 133 (In3Zn) 3.17 -0.38 0.00", "O 110 (In2Zn2) 3.20 0.54 -0.09", "O 157 (In3Zn) 3.21 -0.21 -0.04", "O 107 (In3Zn) 3.25 0.11 0.02", "Zn 50 (4 O) 3.34 0.13 -0.04", "O 135 (In3Zn) 3.43 -0.04 -0.04", "Zn 66 (4 O) 3.46 0.27 -0.03", "Zn 71 (4 O, was 5 O) 3.48 0.14 0.13", "In 30 (5 O) 3.50 -0.18 -0.10", "O 136 (In4) 3.56 -0.14 0.10", "O 162 (In3Zn) 3.64 0.17 -0.05", "Zn 70 (4 O) 3.73 -0.20 0.02", "Zn 49 (4 O) 3.75 -0.35 -0.16", "O 127 (In3Zn) 3.81 -0.12 0.15", "Zn 65 (4 O) 3.87 0.21 0.01", "In 21 (6 O) 3.89 0.14 0.00", "O 149 (In3Zn) 3.92 -0.41 0.09"]}, "initial-state_shifts_in_r²SCAN_of_the_cell's_95_O": {"mean_change_from_the_perfect_film_of_the_17_within_4_Å_eV": 0.01, "greatest_eV": {"here": 0.72, "at_the_same_sites_in_the_perfect_film": 0.73}, "number_over_+0.8_eV": {"here": 0, "at_the_same_sites_in_the_perfect_film": 0}}, "mean_seconds_for_one_hole_on_16_vCPUs,_with_the_last_two_starting_from_r²SCAN's_orbitals": {"the start in PBEsol": 226, "r²SCAN": 401, "LAK": 449, "HSE06": 2075}, "run_times": ["r²SCAN ground state, with core levels and field gradients, in VASP, 2 runs (168 to 169 atoms): 785 to 950 s each on 16 vCPUs (AMD EPYC).", "single points with a core hole in r²SCAN, then LAK, then HSE06, in VASP, 3 runs (169 atoms): 3,086 to 3,286 s each on 16 vCPUs (AMD EPYC, Intel Xeon).", "LAK ground state, with core levels and field gradients, in VASP (169 atoms): 801 s on 16 vCPUs (AMD EPYC).", "HSE06 ground state, with core levels and field gradients, in VASP (169 atoms): 2,415 s on 16 vCPUs (Intel Xeon)."]}